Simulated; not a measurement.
{"what": "Decomposition of HfBr4 in the gas", "formula": "HfBr4", "about": "The first step by which one uncharged molecule falls into two, in the gas, which competes with atomic layer deposition. Routes of several steps, chains of radicals, reactions between molecules and those on surfaces weren't searched, and any of them can be far faster. The molecule is a precursor, a co-reactant or a possible by-product of a cycle that deposits a conductor, and may never have been made. Formulas show which atoms are joined, and no multiple bonds.", "method": {"program": "The DFT code, in Gaussian basis sets, with all electrons and scalar relativity (X2C), but for the values that are marked as in plane waves.", "search": "The learned potential OrbMol-v2 searched each species' shapes, conformers and spins. It also ranked the breaking of every bond outside a ring, and the usual eliminations, in which an atom or group moves through a ring of up to six to another that then leaves. It sought the saddles of up to six with low products. DFT followed the loss of each ligand from a metal, and what the potential found likeliest of the rest. Retro-ene steps, those that break two bonds of a ring, and most within one alkyl group weren't searched.", "structures": "The lowest few forms of each low spin, and the saddles, were relaxed in PBE0-D3(BJ), which also gave the harmonic vibrations. That used x2c-TZVPPall on C and H, and the energies' basis on other atoms.", "energies": "Single points on those structures, each with a search for lower electronic states, in x2c-TZVPPall (quadruple zeta from K on) with added diffuse functions, and with no counterpoise correction. Open shells are unrestricted, and so is a singlet where that lowers it. Each species has the spin that is lowest in ωB97M-V, which is the main method, and a saddle has the molecule's. ωB97M(2) is a double hybrid, which can fail badly for a partly filled d shell.", "CCSD(T)": "On restricted Hartree–Fock orbitals, in x2c-TZVPPall, plus MP2's change on going to x2c-QZVPPall with added diffuse functions. Hf to Hg instead have cc-pwCVTZ-PP and cc-pwCVQZ-PP, with core potentials. The valence is correlated, with any shells just under it. It isn't extrapolated to a complete basis.", "plane_waves": "Four functionals that are used on metals' surfaces are shown for comparison, and enter no rate. They are PAW single points on the same structures and spins, with 10 Å or more between periodic images, and cutoffs centred on 510 or 570 eV. RPBE has no dispersion, and optB88-vdW is close kin to rev-vdW-DF2, so their agreement shows little.", "thermal_terms": "An ideal gas of rigid rotors with unscaled harmonic vibrations, in one conformer. The entropy of modes under about 100 cm⁻¹ is damped by Grimme's formula. All the methods share these terms, and the spin–orbit shift.", "charges_and_bond_orders": "Intrinsic charges come from the DFT code's own form of intrinsic atomic orbitals, and bond orders are Wiberg–Mayer indices in similar orbitals.", "rates": "A channel with a saddle has transition-state theory's rate, with no tunnelling. One without is a rough ceiling, as no path was calculated: the equilibrium constant, times the rate at which its products would rejoin at every collision of hard spheres 5 Å across. That ceiling and kT/h cap every channel. A barrier to rejoining, a change of spin or the need to line up can make the real rate lower by powers of ten. Each is then slowed to 100 Pa of N2 by Lindemann and Hinshelwood's formula, with strong collisions and harmonic states. They're forward rates alone, and an error of 10 kJ/mol changes one 8-fold at 300 °C. The shared entropies' error can be tenfold too, and isn't in the spread."}, "check_against_measurements": "On 30 measured transition metals' bond enthalpies (nearly all to F, Cl or methyl, and none of them to Zr or Hf), ωB97M-V is off by a mean of 18 kJ/mol (4.8%), and passes the marks that were set beforehand. On 19 measured enthalpies of splitting dimers (halides of Li, Na, K, Al, Ga, In, Sn and Fe, and Al2Me6), ωB97M-V is off by a mean of 5 kJ/mol (3.1%), and passes the marks that were set beforehand. Its cases on iron's chlorides hadn't all given a value. Those had too few cases like this molecule's fastest channel to check it. Against 5 measured rates of silanes' and aluminium alkyls' eliminations at high pressure, the rates were off by a mean factor of 18.1 in ωB97M-V, 19.8 in PBE0-D3(BJ) and 86.0 in r²SCAN-D4. As free-energy barriers, in ωB97M-V, 8 differences between them of over 0.2 eV (0.68 on average) were 29% off, and 100% had the right sign. So ωB97M-V missed our pass mark (tenfold, with differences under 50% off and 85% right in sign). No transition metal's rate was checked, nor the slowing at low pressure.", "searched": {"starts_of_the_molecule": 20, "channels_ranked_by_the_learned_potential": 2, "saddles_sought": 0, "saddles_that_it_found": 0}, "channels": [{"reaction": "HfBr4 → HfBr3 + Br", "how": "a ligand leaves the metal", "products_less_the_molecule": {"enthalpy_at_298_K_kJ_per_mol": {"ωB97M-V": 422.4, "PBE0-D3(BJ)": 430.9, "r²SCAN-D4": 435.8, "ωB97M(2)": 437.1, "CCSD(T)": 436.4}, "agreement": "They agree on its sign, and span 15 kJ/mol, or 3% of ωB97M-V's.", "the_same_in_plane_waves": {"rev-vdW-DF2": 434.3, "r²SCAN+rVV10": 438.6, "optB88-vdW": 432.8, "RPBE": 402.1}, "spin–orbit_shift_within_those_kJ_per_mol (self-consistent two-component PBE0's)": -16.1, "PBE0-D3(BJ)_entropy_at_298_K_and_1_bar_J_per_mol_K": 148}, "ceiling_on_the_forward_rate_at_300_°C": {"log10_per_s_in_100_Pa_of_N2": {"ωB97M-V": -21.4, "PBE0-D3(BJ)": -22.1, "r²SCAN-D4": -22.6, "ωB97M(2)": -22.7, "CCSD(T)": -22.6}, "in_ωB97M-V": {"at_high_pressure": {"log10_per_s": -21.0, "Arrhenius_energy_kJ_per_mol": 422, "log10_of_the_prefactor_per_s": 17.5}, "log10_of_the_share_of_10_Pa_of_this_reactant_that_this_step_alone_would_split_at_equilibrium": -13.3}}}], "oligomers": {"Hf2Br8 → 2 HfBr4": {"enthalpy_at_298_K_kJ_per_mol": {"ωB97M-V": 28.3, "PBE0-D3(BJ)": 27.9, "r²SCAN-D4": 14.9, "ωB97M(2)": 32.7}, "agreement": "They agree on its sign, and span 18 kJ/mol, or 63% of ωB97M-V's.", "the_same_in_plane_waves": {"rev-vdW-DF2": 11.3, "r²SCAN+rVV10": 23.4, "optB88-vdW": 17.0, "RPBE": -38.8}, "spin–orbit_shift_within_those_kJ_per_mol (self-consistent two-component PBE0's)": -0.4, "PBE0-D3(BJ)_entropy_at_298_K_and_1_bar_J_per_mol_K": 151}, "log10_of_the_share_of_formula_units_that_are_single_in_10_Pa": {"100 °C": {"ωB97M-V": 0.0, "PBE0-D3(BJ)": 0.0, "r²SCAN-D4": 0.0, "ωB97M(2)": 0.0}, "200 °C": {"ωB97M-V": 0.0, "PBE0-D3(BJ)": 0.0, "r²SCAN-D4": 0.0, "ωB97M(2)": 0.0}, "300 °C": {"ωB97M-V": 0.0, "PBE0-D3(BJ)": 0.0, "r²SCAN-D4": 0.0, "ωB97M(2)": 0.0}, "400 °C": {"ωB97M-V": 0.0, "PBE0-D3(BJ)": 0.0, "r²SCAN-D4": 0.0, "ωB97M(2)": 0.0}}}, "these_channels_together": {"conditions": "10 Pa of the vapour in 100 Pa of N2. In ωB97M-V at 300 °C the fastest is HfBr4 → HfBr3 + Br, which has only a ceiling. Each channel is weighted by the share of the formula units that are in its reactant.", "fastest_of_them_at_300_°C": "the same in every method", "log10_of_the_ceiling_on_the_forward_rate_per_s": {"100 °C": {"ωB97M-V": -41.7, "PBE0-D3(BJ)": -42.8, "r²SCAN-D4": -43.5, "ωB97M(2)": -43.7, "CCSD(T)": -43.6}, "200 °C": {"ωB97M-V": -29.3, "PBE0-D3(BJ)": -30.2, "r²SCAN-D4": -30.7, "ωB97M(2)": -30.9, "CCSD(T)": -30.8}, "300 °C": {"ωB97M-V": -21.4, "PBE0-D3(BJ)": -22.1, "r²SCAN-D4": -22.6, "ωB97M(2)": -22.7, "CCSD(T)": -22.6}, "400 °C": {"ωB97M-V": -16.1, "PBE0-D3(BJ)": -16.7, "r²SCAN-D4": -17.0, "ωB97M(2)": -17.1, "CCSD(T)": -17.1}}, "spread_across_methods_in_powers_of_ten": {"100 °C": 2.1, "200 °C": 1.6, "300 °C": 1.3, "400 °C": 1.1}, "°C_at_which_the_ceiling_on_the_forward_rate_reaches_0.01_per_s": {"ωB97M-V": "over 800", "PBE0-D3(BJ)": "over 800", "r²SCAN-D4": "over 800", "ωB97M(2)": "over 800", "CCSD(T)": "over 800"}, "°C_at_which_HfBr4 → HfBr3 + Br_alone_would_split_1%_of_10_Pa_of_its_reactant_at_equilibrium": {"ωB97M-V": "over 800", "PBE0-D3(BJ)": "over 800", "r²SCAN-D4": "over 800", "ωB97M(2)": "over 800", "CCSD(T)": "over 800"}}, "species": [{"species": "HfBr4", "spin_in_ωB97M-V": "singlet", "in_PBE0-D3(BJ)": {"ligands": [{"ligand": "Br", "count": 4, "distances_Å": {"Hf–Br": [2.449]}, "summed_bond_order": 1.13, "intrinsic_charge_e": -0.26}], "centre's_charge_e": {"intrinsic": 1.05, "Bader": 2.27}, "dipole_moment_D": 0.0, "highest_filled_level_eV": -8.84, "orbital_gap_eV": 6.58, "zero_point_energy_kJ_per_mol": 8.3, "entropy_at_298_K_J_per_mol_K": 402, "atoms_Å": "Hf 0.000 0.000 0.000; Br 2.406 0.331 -0.312; Br -0.392 -1.206 2.095; Br -0.894 -1.303 -1.871; Br -1.119 2.176 0.088"}}, {"species": "Hf2Br8", "spin_in_ωB97M-V": "singlet", "in_PBE0-D3(BJ)": {"ligands": [{"ligand": "Br", "count": 2, "distances_Å": {"Hf–Br": [2.442]}, "summed_bond_order": 1.17, "intrinsic_charge_e": -0.23}, {"ligand": "Br, bridging", "count": 2, "distances_Å": {"Hf–Br": [2.637, 2.791]}, "summed_bond_order": 1.1, "intrinsic_charge_e": -0.26}, {"ligand": "Br", "count": 4, "distances_Å": {"Hf–Br": [2.465]}, "summed_bond_order": 1.1, "intrinsic_charge_e": -0.26}], "distances_from_the_first_centre_to_the_others_Å": [4.127], "first_centre's_charge_e": {"intrinsic": 1.01, "Bader": 2.29}, "atoms_Å": "Hf 0.000 0.000 0.000; Br 0.493 -0.348 -2.367; Br 2.098 1.818 0.290; Br -1.658 -1.763 0.465; Br -1.450 1.962 0.340; Hf 3.997 0.140 1.016; Br 4.627 -1.433 -0.743; Br 1.664 -1.276 1.599; Br 4.755 -0.628 3.230; Br 5.615 1.971 0.691"}}, {"species": "HfBr3", "spin_in_ωB97M-V": "doublet", "spins_relaxed_in_DFT": ["doublet"], "in_PBE0-D3(BJ)": {"ligands": [{"ligand": "Br", "count": 3, "distances_Å": {"Hf–Br": [2.452]}, "summed_bond_order": 1.1, "intrinsic_charge_e": -0.3}], "centre's_charge_e": {"intrinsic": 0.89, "Bader": 1.82}, "atoms_Å": "Hf 0.000 0.000 0.000; Br 1.996 0.512 -1.329; Br -1.492 1.807 0.723; Br -0.498 -2.321 0.614"}}, {"species": "Br", "spin_in_ωB97M-V": "doublet"}], "relaxed_again_in_plane_waves": {"method": "From the same search, relaxed in rev-vdW-DF2 with the spin held, and with vibrations by finite differences. Its entropy is harmonic, at 1 bar, with softer modes raised to 50 cm⁻¹.", "species": [{"species": "HfBr4", "in_rev-vdW-DF2": {"spin": "singlet", "entropy_at_298_K_J_per_mol_K": 421, "wavenumbers_cm⁻¹_(imaginary_as_negative)": "62 62 68 68 68 226 267 267 268"}}, {"species": "Hf2Br8", "in_rev-vdW-DF2": {"spin": "singlet", "entropy_at_298_K_J_per_mol_K": 684, "wavenumbers_cm⁻¹_(imaginary_as_negative)": "5 13 19 36 48 56 58 67 74 77 78 80 89 93 136 140 188 189 236 243 246 254 262 266"}}]}, "run_times": ["search over shapes, conformers and spins, with the learned potential OrbMol-v2, 3 runs (4 to 10 atoms): 21 to 90 s each on 4 vCPUs (AMD EPYC).", "rev-vdW-DF2 relaxations and vibrations in plane waves, in the DFT code (5 atoms): 448 s on 8 vCPUs (AMD EPYC).", "single points in four functionals in plane waves, in the DFT code, 4 runs (1 to 5 atoms): 98 to 764 s each on 8 vCPUs (AMD EPYC, Intel Xeon).", "rev-vdW-DF2 relaxations and vibrations in plane waves, in the DFT code (10 atoms): 2,862 s on 16 vCPUs (Intel Xeon).", "single points in four functionals in plane waves, in the DFT code, 2 runs (10 atoms): 179 to 273 s each on 16 vCPUs (Intel Xeon).", "PBE0-D3(BJ) relaxations and vibrations, in the DFT code (5 atoms): 6,340 s on 8 vCPUs (Intel Xeon).", "single points in four functionals, with PBE0's charges and bond orders, in the DFT code (5 atoms): 660 s on 8 vCPUs (Intel Xeon).", "survey of the ways to fall apart, with the learned potential OrbMol-v2 (5 atoms): 27 s on 4 vCPUs (AMD EPYC).", "PBE0 single points without and with spin–orbit coupling, in the DFT code, 3 runs (2 to 5 atoms): 3 to 57 s each on 4 vCPUs (AMD EPYC, Intel Xeon).", "CCSD(T) in a triple-zeta basis, and MP2 in a quadruple-zeta one, in the DFT code, 2 runs (4 to 5 atoms): 439 to 459 s each on 16 vCPUs (Intel Xeon).", "PBE0-D3(BJ) relaxations and vibrations, in the DFT code (10 atoms): 2,413 s on 16 vCPUs (AMD EPYC).", "single points in four functionals, with PBE0's charges and bond orders, in the DFT code (10 atoms): 791 s on 16 vCPUs (Intel Xeon).", "PBE0 single points without and with spin–orbit coupling, in the DFT code (10 atoms): 27 s on 16 vCPUs (AMD EPYC).", "CCSD(T), not tried on CPUs once it had given no value on a GPU: 2 s on 4 vCPUs (Intel Xeon).", "PBE0-D3(BJ) relaxations and vibrations, in the DFT code, 2 runs (1 to 4 atoms): 6 to 1,198 s each on 4 vCPUs (AMD EPYC).", "single points in four functionals, with PBE0's charges and bond orders, in the DFT code, 2 runs (1 to 4 atoms): 5 to 163 s each on 4 vCPUs (AMD EPYC).", "CCSD(T) in a triple-zeta basis, and MP2 in a quadruple-zeta one, in the DFT code (1 atoms): 4 s on 4 vCPUs (AMD EPYC)."]}